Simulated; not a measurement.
{"title": "Mg(C₅H₅)₂(g) → MgC₅H₅* + C₅H₅*, at two bonded surface atoms (bare In and bare P) on InP(110)", "sort": "dissociative adsorption", "process": "epitaxy on InP from the vapour, or its doping, pretreatment or contamination", "equation": "Mg(C₅H₅)₂(g) → MgC₅H₅* + C₅H₅*", "surface": "InP(110): unreconstructed, and the face of cleavage rather than the usual one of growth. It is clean. The site is two bonded surface atoms (In and P), which are bare. In the equation, * marks a group on the surface.", "molecules": ["magnesocene"], "series": [{"series": "dissociative adsorption, as the reaction changes (crystal: InP; face: (110); cover of the other sites: none; at two bonded surface atoms (bare In and bare P))", "what_changes": "the reaction", "here": "Mg(C₅H₅)₂(g) → MgC₅H₅* + C₅H₅*"}, {"series": "dissociative adsorption, as the crystal changes (reaction: Mg(C₅H₅)₂(g) → MgC₅H₅* + C₅H₅*; face: (110); cover of the other sites: none; site: two bonded surface atoms)", "what_changes": "the crystal", "here": "InP, at two bonded surface atoms (bare In and bare P)"}, {"series": "dissociative adsorption, as the site changes (reaction: Mg(C₅H₅)₂(g) → MgC₅H₅* + C₅H₅*; crystal: InP; face: (110); cover of the other sites: none)", "what_changes": "the site", "here": "at two bonded surface atoms (bare In and bare P)"}], "method": {"slab": "The slab has 5 atomic layers, and was built at the bulk's r²SCAN+rVV10 lattice constants. Its lowest layer is held, as is the underside's ending of H. The top's reconstruction and cover were chosen, and weren't tested against others. For this record DFT relaxed all but the 24 held atoms of the slab's 72 (In₃₀P₃₀H₁₂), in a periodic cell of 12.49 by 11.77 Å at 90° (1.47 nm²) that is 27.5 Å high.", "dft": "Plane-wave PAW DFT in our DFT code, with a cutoff of 510 eV (around which the plane waves fade out), a 2×2 mesh of k-points shifted from Γ by 0.5 and 0.5 of a step, Gaussian smearing of 0.02 eV and a dipole correction. Each gas is one molecule in a box, at the same cutoff. Structures were converged on r²SCAN+rVV10's own forces, to 0.03 eV/Å unless a doubt says otherwise, by our optimiser, in which a learned potential only chooses the next point. Each energy is then a single point with a search for lower electronic states, magnetic ones included. The values in HSE06-D3(BJ), rev-vdW-DF2, RPBE and ωB97M-V are such single points on r²SCAN+rVV10's structures, and not those methods' own minima or saddles. RPBE has no dispersion term, so can put a state that dispersion binds, as it does a large adsorbed molecule, far too high.", "search": "Paths were searched with the potential PET-MAD (PET-MAD-S 1.6, learned from r²SCAN without spin), with D3(BJ) added. From 2 choices of reacting atoms it relaxed 111 poses with the bonds half made, tried to climb from 17 of them to saddles, and drove the bonds from 26 other starts, and found 15 paths, repeats included. The choices were of these sorts: MgC₅H₅ goes to the In atom and C₅H₅ to the P atom; MgC₅H₅ goes to the P atom and C₅H₅ to the In atom. One of the lowest paths was then tried in DFT. Each saddle has a negative curvature in DFT, and was followed down on both sides. A lower path, or another reaction altogether, may exist. Any barrier between the gas and the path's start wasn't searched for in DFT.", "warnings": "The optimiser's points go through the program's interface for dynamics, which can warn of a trajectory's energy whenever the search jumps to an unrelated structure. A real change of electronic state at a given structure shows against its single point, and is then listed as a doubt."}, "known_errors": ["This sort of step missed our check against measurements. Against 3 measured activation energies of hydrides' and HCl's sticking on Si(001) and Ge(001), with zero-point terms added and the lowest of our mechanisms for each, r²SCAN+rVV10 was off by 0.33 eV on average (98% of their mean size), and too low in each. On the same structures the error was 0.26 eV (77%) in HSE06-D3(BJ), 0.21 eV (62%) in rev-vdW-DF2, 0.19 eV (57%) in RPBE. An apparent activation energy of sticking is only a rough measure of the saddle's energy from the gas.", "In 94 random steps of this kind, a second search with two to four times the tries found a path more than 0.1 eV lower, or one with no barrier, in 6, where barriers averaged 1.0 eV. Six slower ones hadn't ended, and neither search can find a mechanism that wasn't among its routes.", "On our structures, mostly of non-metals, VASP's single points repeated 133 of r²SCAN+rVV10's barriers to 0.008 eV on average (1% of their mean size), and 159 reaction energies to 0.012 eV (1%). A finer k-mesh moved such values by under 0.01 eV on average (under 1%), and by 0.17 eV at most.", "Energies are electronic ones, extrapolated to no smearing, with no zero-point, thermal or entropy terms and no spin–orbit coupling. They hold for this slab and coverage, and the slab's size wasn't varied for this case."], "doubts": ["Some of these results are doubtful; see the notes after them."], "reacting_bonds": {"site_and_mechanism": "MgC₅H₅ goes to the P atom and C₅H₅ to the In atom", "bonds_to_form": ["Mg73–P4", "C74–In8"], "bonds_to_break": ["Mg73–C74", "Mg73–C75", "Mg73–C76", "Mg73–C77", "Mg73–C78"]}, "outcome": "Three saddles were found on the path.", "values": [{"quantity": "barrier, for a part of the step", "definition": "The energy of saddle 2 less that of intermediate 1. It's the path's largest rise from a minimum to a later saddle.", "eV": null}, {"quantity": "saddle's energy from the gas, for a part of the step", "definition": "The energy of saddle 2 less that of the reactants apart. It's negative where the saddle lies below the gas's level.", "eV": null}, {"quantity": "reverse barrier, for a part of the step, out of an earlier well", "definition": "The energy of saddle 1 less that of intermediate 1. It's the largest such rise on the way back from the path's end. Intermediate 1 comes before the step's own change is complete, and from the path's end back to it the largest rise is only 0.66 eV in r²SCAN+rVV10.", "eV": null}, {"quantity": "largest rise", "definition": "Each method's own largest rise from one state to a later one, between the reactants and the products, among the states that it calculated. In r²SCAN+rVV10 it's from intermediate 1 to saddle 2.", "eV": null}, {"quantity": "adsorption energy", "definition": "The energy of intermediate 1 less that of the reactants apart. It's negative where the gas binds, before it reacts. In that state a ligand has slipped on its centre (Mg73–C84, Mg73–C85 and Mg73–C88 parted). Only places near the reacting sites were searched.", "eV": {"r²SCAN+rVV10": -1.19, "HSE06-D3(BJ)": -1.47, "rev-vdW-DF2": -1.02, "RPBE": 0.19, "ωB97M-V": -1.29}, "agreement": "The slab's 4 methods with dispersion agree on the sign, and span 0.45 eV, or 38% of r²SCAN+rVV10's value. RPBE, without dispersion, has the opposite sign to r²SCAN+rVV10."}, {"quantity": "reaction energy", "definition": "The energy of the path's end less that of the reactants apart. It's negative where the step releases energy. The product is the minimum in which this path ends, and may not be the lowest.", "eV": {"r²SCAN+rVV10": -0.9, "HSE06-D3(BJ)": -1.14, "rev-vdW-DF2": -0.76, "RPBE": 0.48, "ωB97M-V": -0.87}, "agreement": "The slab's 4 methods with dispersion agree on the sign, and span 0.38 eV, or 42% of r²SCAN+rVV10's value. RPBE, without dispersion, has the opposite sign to r²SCAN+rVV10."}], "notes": ["Where two minima follow each other on the path, the saddle between them wasn't located. They can differ in conformation or in bonding.", "The first search's path had its top at -0.24 eV from the reactants apart in r²SCAN+rVV10, and a saddle at which none of the step's bonds was clearly changing. So the search was repeated from another seed. That gave a path whose saddles and end reach -0.27 eV, and whose last energy, with any further reactions, is -0.90 eV. It was less sound or not clearly better, so this record gives the first. The first's last energy is -0.90 eV.", "No rate is given, since the barrier or the vibrations that were calculated don't support one."], "states": {"about": "All of these are r²SCAN+rVV10's, unless a key names another method. An atom's number is its place in the cell, and a bonded neighbour is any atom within about 1.3 times the sum of the covalent radii, which at a saddle can be a mere contact. Energies count from the surface before the step, with any arriving gas far away. An imaginary wavenumber is from DFT's curvature along a direction that the optimiser's model gave, so its size is a lower limit. A slab's gap and edges are those of the whole thin slab at its k-points, surface states and underside included, so they aren't the material's own. Those points omit Γ, so they can overstate even the slab's gap, and serve only to compare states. Where a molecule has no bound empty level, its LUMO is a state of its box. The dipole is the whole cell's, and is positive where its positive end is on top.", "in_order": [{"state": "the surface before the step", "is": "a minimum", "bonded_neighbours_Å": {"P4": "In7 2.51, In8 2.51, In16 2.57", "In8": "P5 2.51, P4 2.51, P20 2.52"}, "bader_charges_e": {"P4": -0.82, "In8": 0.87}, "gap_eV": {"r²SCAN+rVV10": 1.96, "HSE06-D3(BJ)": 2.37}, "band_edges_from_the_vacuum_eV": {"r²SCAN+rVV10": {"highest_filled": -5.62, "lowest_empty": -3.65}, "HSE06-D3(BJ)": {"highest_filled": -5.82, "lowest_empty": -3.45}}, "dipole_e_Å": -0.02}, {"state": "the arriving gas", "is": "a molecule of MgC₁₀H₁₀", "lengths_Å": {"Mg73–C74": 2.32, "Mg73–C75": 2.32, "Mg73–C76": 2.32, "Mg73–C77": 2.32, "Mg73–C78": 2.32}, "bonded_neighbours_Å": {"Mg73": "10 C at 2.32 to 2.32", "C74": "H79 1.08, C78 1.42, C75 1.42, Mg73 2.32", "C75": "H80 1.08, C76 1.42, C74 1.42, Mg73 2.32", "C76": "H81 1.08, C75 1.42, C77 1.42, Mg73 2.32", "C77": "H82 1.08, C78 1.42, C76 1.42, Mg73 2.32", "C78": "H83 1.08, C74 1.42, C77 1.42, Mg73 2.32"}, "bader_charges_e": {"Mg73": 1.71, "C74": -0.2, "C75": -0.2, "C76": -0.2, "C77": -0.2, "C78": -0.2}, "homo_lumo_gap_eV": {"r²SCAN+rVV10": 5.24, "HSE06-D3(BJ)": 5.37}}, {"state": "the path's start", "is": "a minimum", "energy_eV": -0.6, "lengths_Å": {"Mg73–P4": 4.48, "C74–In8": 3.38, "Mg73–C74": 2.32, "Mg73–C75": 2.34, "Mg73–C76": 2.35, "Mg73–C77": 2.34, "Mg73–C78": 2.33}, "bonded_neighbours_Å": {"P4": "In7 2.51, In8 2.51, In16 2.56", "In8": "P5 2.51, P4 2.51, P20 2.52", "Mg73": "10 C at 2.32 to 2.35", "C74": "H79 1.08, C78 1.42, C75 1.42, Mg73 2.32", "C75": "H80 1.08, C76 1.42, C74 1.42, Mg73 2.34", "C76": "H81 1.08, C75 1.42, C77 1.42, Mg73 2.35", "C77": "H82 1.08, C78 1.41, C76 1.42, Mg73 2.34", "C78": "H83 1.08, C77 1.41, C74 1.42, Mg73 2.33"}, "bader_charges_e": {"P4": -0.84, "In8": 0.9, "Mg73": 1.71, "C74": -0.23, "C75": -0.21, "C76": -0.18, "C77": -0.18, "C78": -0.19, "sum over the atoms from the gas": -0.04}, "gap_eV": {"r²SCAN+rVV10": 1.97, "HSE06-D3(BJ)": 2.39}, "dipole_e_Å": 0.18}, {"state": "saddle 1", "is": "a saddle", "energy_eV": -0.44, "lengths_Å": {"Mg73–P4": 3.2, "C74–In8": 2.92, "Mg73–C74": 2.41, "Mg73–C75": 2.42, "Mg73–C76": 2.41, "Mg73–C77": 2.43, "Mg73–C78": 2.42}, "angles_deg": {"C74–Mg73–P4": 90, "C75–Mg73–P4": 82, "C76–Mg73–P4": 109, "C77–Mg73–P4": 138, "C78–Mg73–P4": 124, "Mg73–C74–In8": 89}, "imaginary_wavenumber_per_cm": 48, "bonded_neighbours_Å": {"P4": "In8 2.51, In7 2.52, In16 2.59", "In8": "P4 2.51, P5 2.52, P20 2.52", "Mg73": "10 C at 2.35 to 2.62", "C74": "H79 1.09, C78 1.42, C75 1.43, Mg73 2.41", "C75": "H80 1.08, C76 1.41, C74 1.43, Mg73 2.42", "C76": "H81 1.08, C75 1.41, C77 1.42, Mg73 2.41", "C77": "H82 1.08, C78 1.40, C76 1.42, Mg73 2.43", "C78": "H83 1.08, C77 1.40, C74 1.42, Mg73 2.42"}, "bader_charges_e": {"P4": -0.98, "In8": 0.91, "Mg73": 1.73, "C74": -0.29, "C75": -0.2, "C76": -0.18, "C77": -0.14, "C78": -0.17, "sum over the atoms from the gas": 0.14}, "gap_eV": {"r²SCAN+rVV10": 2.03, "HSE06-D3(BJ)": 2.45}, "dipole_e_Å": 0.33, "other_bonds_since_the_reactants": "In7–C84 formed"}, {"state": "intermediate 1", "is": "a minimum", "energy_eV": -1.19, "lengths_Å": {"Mg73–P4": 2.51, "C74–In8": 4.58, "Mg73–C74": 2.35, "Mg73–C75": 2.36, "Mg73–C76": 2.35, "Mg73–C77": 2.34, "Mg73–C78": 2.34}, "bonded_neighbours_Å": {"P4": "In8 2.50, In16 2.52, In7 2.53, Mg73 2.51", "In8": "P5 2.49, P20 2.50, P4 2.50", "Mg73": "C77 2.34, C78 2.34, C74 2.35, C76 2.35, C75 2.36, C86 2.38, C87 2.49, P4 2.51", "C74": "H79 1.08, C75 1.42, C78 1.42, Mg73 2.35", "C75": "H80 1.08, C76 1.42, C74 1.42, Mg73 2.36", "C76": "H81 1.08, C75 1.42, C77 1.42, Mg73 2.35", "C77": "H82 1.08, C78 1.42, C76 1.42, Mg73 2.34", "C78": "H83 1.08, C77 1.42, C74 1.42, Mg73 2.34"}, "bader_charges_e": {"P4": -1.18, "In8": 0.89, "Mg73": 1.68, "C74": -0.2, "C75": -0.19, "C76": -0.21, "C77": -0.2, "C78": -0.19, "sum over the atoms from the gas": 0.19}, "gap_eV": {"r²SCAN+rVV10": 2.01, "HSE06-D3(BJ)": 2.44}, "dipole_e_Å": 0.19, "other_bonds_since_the_reactants": "In7–C84 formed, and Mg73–C84, Mg73–C85 and Mg73–C88 parted"}, {"state": "intermediate 2", "is": "a minimum", "energy_eV": -0.65, "lengths_Å": {"Mg73–P4": 2.66, "C74–In8": 2.93, "Mg73–C74": 2.41, "Mg73–C75": 2.38, "Mg73–C76": 2.37, "Mg73–C77": 2.43, "Mg73–C78": 2.45}, "other_bonds_since_the_reactants": "In7–C84 formed, and Mg73–C84, Mg73–C85 and Mg73–C88 parted"}, {"state": "saddle 2", "is": "a saddle", "energy_eV": -0.24, "lengths_Å": {"Mg73–P4": 2.79, "C74–In8": 2.96, "Mg73–C74": 2.31, "Mg73–C75": 2.24, "Mg73–C76": 2.97, "Mg73–C77": 3.38, "Mg73–C78": 3.06}, "angles_deg": {"C74–Mg73–P4": 93, "C75–Mg73–P4": 88, "C76–Mg73–P4": 114, "C77–Mg73–P4": 129, "C78–Mg73–P4": 119, "Mg73–C74–In8": 91}, "imaginary_wavenumber_per_cm": 49, "bonded_neighbours_Å": {"P4": "In7 2.55, In8 2.55, In16 2.59, Mg73 2.79", "In8": "P5 2.49, P20 2.52, P4 2.55", "Mg73": "C75 2.24, C74 2.31, C87 2.31, C86 2.32, C88 2.39, C85 2.44, C84 2.46, P4 2.79", "C74": "H79 1.09, C78 1.41, C75 1.46, Mg73 2.31", "C75": "H80 1.08, C76 1.41, C74 1.46, Mg73 2.24", "C76": "H81 1.08, C77 1.40, C75 1.41", "C77": "H82 1.08, C78 1.40, C76 1.40", "C78": "H83 1.08, C77 1.40, C74 1.41"}, "bader_charges_e": {"P4": -1.09, "In8": 0.94, "Mg73": 1.68, "C74": -0.33, "C75": -0.34, "C76": -0.07, "C77": -0.05, "C78": -0.05, "sum over the atoms from the gas": 0.12}, "gap_eV": {"r²SCAN+rVV10": 1.88, "HSE06-D3(BJ)": 2.41}, "dipole_e_Å": 0.09}, {"state": "intermediate 3", "is": "a minimum", "energy_eV": -0.44, "lengths_Å": {"Mg73–P4": 2.63, "C74–In8": 2.37, "Mg73–C74": 2.48, "Mg73–C75": 2.25, "Mg73–C76": 3.4, "Mg73–C77": 4.05, "Mg73–C78": 3.62}}, {"state": "intermediate 4", "is": "a minimum", "energy_eV": -0.36, "lengths_Å": {"Mg73–P4": 2.55, "C74–In8": 2.34, "Mg73–C74": 3.05, "Mg73–C75": 2.35, "Mg73–C76": 3.52, "Mg73–C77": 4.47, "Mg73–C78": 4.26}, "other_bonds_since_the_reactants": "Mg73–H80 formed"}, {"state": "saddle 3", "is": "a saddle", "energy_eV": -0.31, "lengths_Å": {"Mg73–P4": 2.48, "C74–In8": 2.29, "Mg73–C74": 3.38, "Mg73–C75": 2.77, "Mg73–C76": 4.0, "Mg73–C77": 4.99, "Mg73–C78": 4.71}, "angles_deg": {"C74–Mg73–P4": 68, "C75–Mg73–P4": 85, "C76–Mg73–P4": 95, "C77–Mg73–P4": 88, "C78–Mg73–P4": 76, "Mg73–C74–In8": 88}, "imaginary_wavenumber_per_cm": 59, "bonded_neighbours_Å": {"P4": "Mg73 2.48, In7 2.51, In16 2.53, In8 2.61", "In8": "C74 2.29, P5 2.54, P20 2.55, P4 2.61", "Mg73": "H80 2.15, C88 2.28, C87 2.30, C84 2.30, C86 2.33, C85 2.33, P4 2.48", "C74": "H79 1.09, C78 1.44, C75 1.47, In8 2.29", "C75": "H80 1.09, C76 1.38, C74 1.47", "C76": "H81 1.08, C75 1.38, C77 1.42", "C77": "H82 1.08, C78 1.38, C76 1.42", "C78": "H83 1.08, C77 1.38, C74 1.44"}, "bader_charges_e": {"P4": -1.27, "In8": 1.04, "Mg73": 1.67, "C74": -0.27, "C75": -0.16, "C76": -0.03, "C77": -0.04, "C78": -0.05, "sum over the atoms from the gas": 0.25}, "gap_eV": {"r²SCAN+rVV10": 1.95, "HSE06-D3(BJ)": 2.41}, "dipole_e_Å": 0.1, "other_bonds_since_the_reactants": "Mg73–H80 formed"}, {"state": "the path's end", "is": "a minimum", "energy_eV": -0.9, "lengths_Å": {"Mg73–P4": 2.68, "C74–In8": 2.5, "Mg73–C74": 6.69, "Mg73–C75": 6.08, "Mg73–C76": 6.69, "Mg73–C77": 6.0, "Mg73–C78": 6.96}, "bonded_neighbours_Å": {"P4": "In7 2.51, In16 2.59, In8 2.70, Mg73 2.68", "In8": "C74 2.50, P5 2.51, P20 2.60, P4 2.70", "Mg73": "C88 2.32, C87 2.34, C84 2.35, C86 2.38, C85 2.38, P6 2.66, P4 2.68", "C74": "H79 1.09, C78 1.43, C75 1.44, In8 2.50", "C75": "H80 1.08, C76 1.39, C74 1.44", "C76": "H81 1.08, C75 1.39, C77 1.42", "C77": "H82 1.08, C78 1.41, C76 1.42, In9 2.68", "C78": "H83 1.08, C77 1.41, C74 1.43, In9 2.70"}, "bader_charges_e": {"P4": -1.15, "In8": 1.0, "Mg73": 1.66, "C74": -0.22, "C75": -0.08, "C76": -0.03, "C77": -0.14, "C78": -0.15, "sum over the atoms from the gas": 0.4}, "gap_eV": {"r²SCAN+rVV10": 2.06, "HSE06-D3(BJ)": 2.48}, "dipole_e_Å": 0.15, "other_bonds_since_the_reactants": "P6–Mg73, In9–C77 and In9–C78 formed"}]}, "structures": {"about": "Positions in Å of the reacting groups and the atoms that hold them, with the vacuum along +z. The slab is periodic in its plane, so two bonded atoms may be printed a cell apart. The minima and saddles are r²SCAN+rVV10's.", "the path's start": "P4 2.08 4.15 15.97; P5 6.24 4.14 15.97; P6 -2.08 4.14 15.97; In7 0.00 5.40 15.34; In8 4.17 5.39 15.33; In9 8.32 5.39 15.35; In16 2.08 2.87 13.75; P20 4.16 7.28 13.66; Mg73 2.02 7.37 19.08; C74 4.10 7.42 18.04; C75 4.02 6.20 18.77; C76 3.93 6.52 20.14; C77 3.95 7.93 20.27; C78 4.06 8.49 18.98; H79 4.22 7.56 16.98; H80 4.04 5.20 18.36; H81 3.85 5.81 20.95; H82 3.90 8.48 21.20; H83 4.12 9.54 18.73; C84 -0.09 7.42 18.07; C85 -0.01 6.21 18.82; C86 0.12 6.56 20.18; C87 0.12 7.97 20.28; C88 -0.01 8.51 18.98; H89 -0.25 7.53 17.00; H90 -0.06 5.20 18.43; H91 0.21 5.87 21.01; H92 0.19 8.55 21.19; H93 -0.07 9.55 18.71", "saddle 1": "P4 2.09 4.20 16.03; P5 6.25 4.12 15.93; P6 -2.08 4.11 15.93; In7 -0.01 5.49 15.48; In8 4.17 5.44 15.37; In9 8.33 5.36 15.32; In16 2.07 2.89 13.79; P20 4.16 7.28 13.65; Mg73 2.10 6.42 18.33; C74 4.44 6.84 17.91; C75 4.36 5.61 18.63; C76 3.84 5.90 19.91; C77 3.64 7.30 20.00; C78 3.99 7.88 18.77; H79 5.03 7.04 17.02; H80 4.67 4.63 18.28; H81 3.65 5.17 20.69; H82 3.26 7.82 20.86; H83 3.96 8.93 18.52; C84 -0.44 6.79 17.77; C85 -0.33 5.67 18.65; C86 0.30 6.10 19.83; C87 0.54 7.50 19.71; C88 0.12 7.92 18.44; H89 -1.18 6.92 16.99; H90 -0.69 4.67 18.45; H91 0.52 5.49 20.69; H92 0.98 8.14 20.46; H93 0.13 8.93 18.06", "saddle 2": "P4 2.11 4.25 15.98; P5 6.28 4.08 15.94; P6 -2.09 4.09 15.92; In7 -0.06 5.50 15.48; In8 4.28 5.44 15.35; In9 8.34 5.36 15.31; In16 2.07 2.88 13.79; P20 4.17 7.28 13.64; Mg73 1.82 5.89 18.22; C74 3.80 7.01 17.81; C75 4.04 5.76 18.52; C76 4.29 6.10 19.86; C77 4.21 7.49 20.00; C78 3.92 8.05 18.75; H79 3.58 7.21 16.77; H80 4.22 4.78 18.09; H81 4.52 5.39 20.64; H82 4.33 8.04 20.92; H83 3.75 9.10 18.54; C84 -0.49 6.68 17.95; C85 -0.52 5.50 18.75; C86 0.24 5.75 19.91; C87 0.72 7.09 19.85; C88 0.28 7.66 18.65; H89 -1.22 6.94 17.18; H90 -1.05 4.58 18.52; H91 0.41 5.05 20.71; H92 1.34 7.57 20.58; H93 0.47 8.67 18.30", "saddle 3": "P4 2.09 4.30 15.67; P5 6.26 4.12 15.99; P6 -2.08 4.14 15.97; In7 -0.10 5.44 15.25; In8 4.30 5.70 15.72; In9 8.30 5.38 15.35; In16 2.07 2.78 13.65; P20 4.18 7.26 13.71; Mg73 1.81 3.54 18.01; C74 3.64 6.37 17.82; C75 4.02 5.14 18.52; C76 5.06 5.44 19.38; C77 5.33 6.83 19.31; C78 4.47 7.40 18.39; H79 2.62 6.62 17.53; H80 3.87 4.11 18.19; H81 5.63 4.71 19.94; H82 6.09 7.35 19.88; H83 4.38 8.45 18.16; C84 -0.03 3.10 19.31; C85 0.14 1.97 18.47; C86 1.38 1.37 18.77; C87 1.99 2.13 19.81; C88 1.11 3.19 20.15; H89 -0.89 3.75 19.34; H90 -0.58 1.65 17.72; H91 1.79 0.48 18.31; H92 2.94 1.91 20.28; H93 1.28 3.93 20.92", "the path's end": "P4 2.01 4.30 15.93; P5 6.24 3.71 15.91; P6 -1.98 4.28 15.90; In7 0.02 5.63 15.18; In8 4.44 5.46 15.76; In9 8.09 5.39 15.73; In16 2.07 2.93 13.73; P20 4.19 7.15 13.79; Mg73 0.00 3.05 17.18; C74 5.42 6.95 17.52; C75 5.21 5.90 18.47; C76 6.44 5.38 18.85; C77 7.45 6.15 18.22; C78 6.84 7.11 17.39; H79 4.72 7.75 17.30; H80 4.25 5.57 18.83; H81 6.60 4.54 19.51; H82 8.51 6.10 18.45; H83 7.32 7.97 16.95; C84 -1.08 2.55 19.21; C85 -1.04 1.34 18.48; C86 0.32 0.98 18.30; C87 1.13 1.96 18.93; C88 0.26 2.93 19.49; H89 -1.97 3.08 19.50; H90 -1.90 0.77 18.14; H91 0.70 0.04 17.92; H92 2.20 1.96 18.98; H93 0.57 3.80 20.05"}, "notes_on_the_results": {"doubts": ["Mg73–C74 parted between intermediate 3 and intermediate 4, where no saddle was located, so the saddles given are those of other parts of the step.", "Intermediate 2 lies 0.54 eV above intermediate 1. No path up to it was converged, so a higher saddle may lie there.", "At saddle 2 none of the step's own bonds is clearly forming or breaking: each is either well beyond a bond's length or little changed by the unstable mode, in which H79 moves most. So it's either a very loose saddle or that of another motion on the way, such as a group's turning. Values that rest on it are this path's, and a better path may lie lower."]}, "run_times": ["relaxations with the learned potential PET-MAD and D3(BJ) (72 atoms): 19 s on 8 vCPUs (AMD EPYC).", "search for the step's paths with the learned potential PET-MAD and D3(BJ), 2 runs (93 atoms): 3,779 to 14,084 s each on 16 vCPUs (AMD EPYC, Intel Xeon).", "r²SCAN+rVV10 relaxation in our DFT code, with the learned potential PET-MAD choosing the steps, 7 runs (72 to 93 atoms): 41 to 459 s each on 16 vCPUs (AMD EPYC, Intel Xeon).", "r²SCAN+rVV10 single point in our DFT code, with a search for lower electronic states, 22 runs (72 to 93 atoms): 69 to 315 s each on 16 vCPUs (AMD EPYC, Intel Xeon).", "r²SCAN+rVV10 relaxation of a molecule in our DFT code, with the learned potential PET-MAD choosing the steps (21 atoms): 46 s on 8 vCPUs (AMD EPYC).", "r²SCAN+rVV10 single point of a molecule in our DFT code, with a search for lower electronic states (21 atoms): 45 s on 8 vCPUs (AMD EPYC).", "r²SCAN+rVV10 search for saddles and their ends in our DFT code, with the learned potential PET-MAD choosing the steps, 4 runs (93 atoms): 1,099 to 4,299 s each on 16 vCPUs (AMD EPYC).", "rev-vdW-DF2 single point of a molecule in our DFT code, with a search for lower electronic states (21 atoms): 21 s on 8 vCPUs (AMD EPYC).", "RPBE single point of a molecule in our DFT code, with a search for lower electronic states (21 atoms): 12 s on 8 vCPUs (AMD EPYC).", "HSE06-D3(BJ) single point of a molecule in our DFT code, with a search for lower electronic states (21 atoms): 11 s on one H200.", "ωB97M-V single point of a molecule in our DFT code, with a search for lower electronic states (21 atoms): 17 s on one H200.", "rev-vdW-DF2 single point in our DFT code, with a search for lower electronic states, 2 runs (72 to 93 atoms): 60 to 216 s each on 16 vCPUs (AMD EPYC, Intel Xeon).", "RPBE single point in our DFT code, with a search for lower electronic states, 2 runs (72 to 93 atoms): 41 to 168 s each on 16 vCPUs (AMD EPYC, Intel Xeon).", "HSE06-D3(BJ) single point in our DFT code, with a search for lower electronic states, 2 runs (72 to 93 atoms): 20 s each on one H200.", "ωB97M-V single point in our DFT code, with a search for lower electronic states, 2 runs (72 to 93 atoms): 55 to 68 s each on one H200.", "rev-vdW-DF2 single points on 6 structures in our DFT code, with a search for lower electronic states (93 atoms): 873 s on 16 vCPUs (AMD EPYC).", "RPBE single points on 6 structures in our DFT code, with a search for lower electronic states (93 atoms): 533 s on 16 vCPUs (AMD EPYC).", "HSE06-D3(BJ) single points on 6 structures in our DFT code, with a search for lower electronic states (93 atoms): 142 s on one H200.", "ωB97M-V single points on 6 structures in our DFT code, with a search for lower electronic states (93 atoms): 383 s on one H200.", "r²SCAN+rVV10 force constants by finite differences in our DFT code, 12 runs (72 to 93 atoms): 354 to 2,133 s each on 16 vCPUs (AMD EPYC).", "r²SCAN+rVV10 force constants by finite differences in our DFT code (21 atoms): 207 s on 8 vCPUs (AMD EPYC).", "rev-vdW-DF2 single points on 4 structures in our DFT code, with a search for lower electronic states (93 atoms): 503 s on 16 vCPUs (AMD EPYC).", "RPBE single points on 4 structures in our DFT code, with a search for lower electronic states (93 atoms): 395 s on 16 vCPUs (AMD EPYC).", "HSE06-D3(BJ) single points on 4 structures in our DFT code, with a search for lower electronic states (93 atoms): 92 s on one H200.", "ωB97M-V single points on 4 structures in our DFT code, with a search for lower electronic states (93 atoms): 250 s on one H200."]}